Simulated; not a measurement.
{"formula": "U3Bi4", "space_group": "I-43d", "property": "relaxed structure and formation energy", "method": {"name": "r²SCAN+rVV10", "program": "dft", "known_error": "On compounds of Pa to Cm in our tests, with or without rVV10, it missed over 50 measured formation enthalpies by 0.07 to 0.08 eV per atom and 147 volumes by 2.2% on average. Its competing phases and elements may have used any of our builds. Put on one zero, their energies agreed within 0.13 meV per atom in nine of ten, but about one magnetic run in fifty ended in another state."}, "notes": ["A learned potential took the relaxation's first steps, and DFT finished it. No distortion of lower symmetry was looked for, except any that an order of spins or orbitals brings, so the crystal may be unstable against one.", "In our tests the cohesive energies of Th to Cm missed by up to 1 eV per atom.", "Without spin–orbit coupling, which lowers free atoms of Tl, Pb, Bi and Po, the cohesive energy is too high.", "The states at the Fermi level are averaged over about 0.1 eV.", "The formation energy is relative to α-U and rhombohedral Bi.", "Our list of phases has no other structure of this formula, so none was compared.", "A partly filled 5f shell has several states in r²SCAN, and a calculation can end in one that is up to 0.1 eV per atom above the lowest, with another gap and another ranking of the magnetic orders. In our tests, r²SCAN's volumes for metals with moments on uranium ran from 4% too small to 7% too large.", "The moments on uranium are the spins alone, without the orbital moment, which opposes the spin and is usually as large or larger. The real moments on uranium, and their order, may be quite different, and in many such metals they vanish.", "Uranium has no stable isotope, so this crystal is radioactive.", "DFT can miss strong correlation in the 5f bands of uranium, so the real states at the Fermi level may be quite different.", "r²SCAN+rVV10 can give a metal moments that are too large, or that the real one lacks, and can choose the wrong order."], "caution": "Some of these results are doubtful; see the notes after them.", "values": {"formation_energy_eV_per_atom": -0.305, "energy_above_hull_meV_per_atom": 18, "cohesive_energy_eV_per_atom": 4.33, "band_gap_eV": 0.0, "states_at_fermi_level_per_eV_per_atom": 0.78, "unenhanced_sommerfeld_coefficient_mJ_per_K2_per_mol_of_atoms": 1.83, "density_g_per_cm3": 12.13, "volume_Å3_per_atom": 30.31, "magnetic_order": "antiferromagnetic", "kind_of_order_is_decided_in_this_method": false, "net_moment_μB_per_formula_unit": 0.0, "formation_energy_with_spin_orbit_eV_per_atom": -0.31, "band_gap_with_spin_orbit_eV": 0.0, "states_at_fermi_level_with_spin_orbit_per_eV_per_atom": 0.81, "dimensions_of_bonding": 3, "is_polar": false, "nearest_neighbours_Å": {"U–Bi": 3.23}, "neighbours": {"U": "8 Bi (4 at 3.23 and 4 at 3.33 Å)", "Bi": "6 U (3 at 3.23 and 3 at 3.33 Å) and 3 Bi at 3.57 Å"}, "lowest_mixture_of_other_formulas": [{"formula": "UBi", "space_group": "R-3m", "share_of_atoms": 0.571, "formation_energy_eV_per_atom": -0.361}, {"formula": "UBi2", "space_group": "P4/nmm", "share_of_atoms": 0.429, "formation_energy_eV_per_atom": -0.271}], "energy_above_that_mixture_meV_per_atom": 18}, "measured": ["The measured magnetic order is ferromagnetic (quoted by Wiśniewski and Henkie, Materials Science-Poland, 2007).", "A real order can be non-collinear, or repeat over a longer distance than any of the few arrangements that are calculated.", "Measured: density 12.59 g/cm³ (cubic).", "Measured: density 12.57 g/cm³ (body-centred cubic).", "Measured: formation enthalpy -267 kJ/mol (298 K).", "Measured: saturation moment per atom 0.686 μB (Th3P4 type).", "Measured: saturation moment per atom 0.643 μB (Th3P4 type)."], "structure": {"cell": {"a": 9.468}, "sites": [["U", "12a", 0.375, 0, 0.25], ["Bi", "16c", 0.0783, 0.0783, 0.0783]], "relaxed_in": "r²SCAN+rVV10", "before_relaxation": {"source": "a calculated one from the Materials Project", "left_out_as_compressed": true, "compared_with": "the relaxed cell, which is over 3% larger"}}, "notes_on_the_results": {"notes": ["The values with spin–orbit coupling rest on a further run, with no atom moved and the spins started along c. All the others leave it out. With Pa to Cm we haven't tested the coupling's effect on the formation energy against measurement, and it can differ much between functionals and between programs. The coupling's change in the states at the Fermi level is only rough, above all near a band's edge, since its tetrahedra aren't corrected for the bands' curvature.", "The hull is built from a list of measured and predicted phases of these elements, in the same method. Most of those were relaxed by a learned potential and then loosely by DFT, which in a few left the potential's cell as it was. Where a further search of such a phase's structure and magnetic order ended lower and lowers the hull, that result counts.", "The relaxed crystal is itself among the listed phases, one from the Materials Project, and the Materials Project or the COD lists a sample in its space group.", "The magnetic order is undecided, since the lowest states are too close to rank with confidence.", "In its magnetic order, a distortion strains the crystal by up to 0.8% and shifts atoms by up to 0.03 Å, which is averaged out in the structure that is given."]}, "run_times": {"relaxation_and_ground_state": ["r²SCAN+rVV10 single point, 3 runs (14 atoms): from 44 s (5×5×5 k-mesh, light settings) to 3.2 min (108 k-points, spin-polarised, light settings) on 4 vCPUs (AMD EPYC), summing to 6.0 min.", "r²SCAN+rVV10 single point, 8 runs (14 atoms, spin-polarised): from 53 s to 8.2 min (both of those: 5×5×5 k-mesh, light settings) on 16 vCPUs (AMD EPYC), summing to 31 min.", "r²SCAN+rVV10 relaxation, 4 runs (14 atoms, spin-polarised): from 2.8 min (5×5×5 k-mesh, 5 steps) to 39 min (105 k-points, 6 steps) on 16 vCPUs (AMD EPYC), summing to 71 min.", "r²SCAN+rVV10 relaxation (14 atoms, 6×6×6 k-mesh, spin-polarised, 4 steps): 23 min on 32 vCPUs (AMD EPYC).", "r²SCAN+rVV10 single point, 8 runs (spin-polarised): from 40 s (14 atoms, 5×5×5 k-mesh, light settings) to 5.0 min (28 atoms, 108 k-points, light settings) on 16 vCPUs (AMD EPYC), summing to 15 min.", "r²SCAN+rVV10 relaxation, with its SCF unconverged, 2 runs (14 atoms, spin-polarised): 7.2 min (105 k-points) and 9.4 min (6×6×6 k-mesh) on 16 vCPUs (AMD EPYC).", "r²SCAN+rVV10 single point with band energies (14 atoms, 6×6×6 k-mesh, bands at 150 k-points, spin-polarised): 3.4 min on 16 vCPUs (AMD EPYC).", "r²SCAN+rVV10 single point with density of states (14 atoms, 45 k-points, 360-point k-mesh for the density of states, spin-polarised): 65 s on 16 vCPUs (AMD EPYC).", "r²SCAN+rVV10+SOC single point with density of states (14 atoms, 45 k-points, 360-point k-mesh for the density of states): 3.1 min on 16 vCPUs (AMD EPYC).", "Together these used 50 vCPU-hours."]}}